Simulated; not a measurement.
{"material": "amorphous Si₀.₉Ge₀.₁O₂ on Si", "family": "amorphous insulators on silicon, germanium and other cubic channels", "design": {"channel": "Si", "host": "Si", "guest": "Ge", "share": 0.1, "nitrogen": 0}, "what": "one cell of amorphous Si₀.₉Ge₀.₁O₂", "formula": "Ge4O78Si35", "method": "Quenched from the melt with the learned potential PET-MAD, which also gave the vibrations, and relaxed with its cell in r²SCAN (our DFT code). The gap with vibrations is from one snapshot, so its difference from the gap at rest is noisy. A gap is at Γ. It passes over one filled level for every 20 anions, and up to as many empty ones that are spread over fewer than ten atoms. The optical permittivity is from r²SCAN in VASP.", "check_against_measurements": {"summary": "This method failed its check, against internal photoemission from one group on 12 channels and photoemission from seven groups on silicon. Between channels, a change in the insulator's conduction edge over the channel's valence edge was 0.68 eV off (root mean square), where 0.5 was allowed and predicting no change gives 0.70. A change of insulator was 0.69 eV off for electrons, against 0.64, and 0.87 for holes, against 0.92. Without silica, both were about twice as far off as predicting no change. Against internal photoemission, the conduction edges of insulators other than silica lay 0.5 eV too low on silicon, on average, and 0.5 eV too high on germanium. Barriers for holes were 0.7 eV too high on average, and Al₂O₃'s and HfO₂'s on silicon 0.9 to 2.3 eV too high. Nine of the alloy channels weren't compared, SiGe among them. The channel's gap, which the barrier for electrons subtracts, is unchecked, as are the density, the permittivity and the bonds.", "properties": {}}, "caveats": ["By our own rule, a cell is partly crystallised if its cations' strongest Bragg peak is over half a perfect crystal's. Glassy ones have 0.15 to 0.4 of it, and some lie between.", "The hybrid's gaps of these glasses can miss those of real films by about 2 eV either way. Silica's is 9.9 eV against a measured 8.9 (Afanas'ev and Stesmans, 2000)."], "quench_ps": 13.8, "partly_crystallised": false, "density_g_cm3": 2.353, "optical_permittivity_zz": 2.16, "gap_ev": {"r2scan": 6.233, "hse06": 6.543, "dielectric_dependent_pbe0": 9.652, "dielectric_dependent_pbe0_with_vibrations": 9.195}, "cations": {"Ge": {"anions_around": 4.0, "median_bond_angstrom": 1.737}, "Si": {"anions_around": 4.0, "median_bond_angstrom": 1.62}}, "largest_force_left_ev_angstrom": 0.042, "structure_from_learned_potential": {"lattice_angstrom": [[12.212, 0.0, 0.0], [0.0, 12.212, 0.0], [0.0, 0.0, 12.212]], "sites_fractional": [["Si", 0.3448, 0.4442, 0.2544], ["O", 0.7574, 0.6129, 0.5733], ["Si", 0.9623, 0.5816, 0.1425], ["O", 0.018, 0.3706, 0.3217], ["O", 0.9345, 0.1808, 0.3783], ["O", 0.7674, 0.8352, 0.5483], ["O", 0.0314, 0.7771, 0.891], ["Si", 0.6877, 0.1577, 0.9267], ["O", 0.4187, 0.3353, 0.2461], ["Ge", 0.3741, 0.9457, 0.4395], ["O", 0.557, 0.266, 0.4128], ["O", 0.2563, 0.1037, 0.2454], ["O", 0.7639, 0.0383, 0.6082], ["O", 0.4653, 0.3249, 0.5942], ["Si", 0.7133, 0.8369, 0.0953], ["O", 0.0907, 0.9909, 0.8688], ["O", 0.8733, 0.3983, 0.9163], ["O", 0.4041, 0.7463, 0.9372], ["O", 0.4309, 0.8619, 0.7535], ["O", 0.7224, 0.5796, 0.2391], ["O", 0.2203, 0.4105, 0.2797], ["O", 0.236, 0.6309, 0.4635], ["O", 0.1035, 0.2587, 0.4876], ["O", 0.4522, 0.5392, 0.9504], ["O", 0.849, 0.2204, 0.6799], ["Si", 0.7099, 0.6571, 0.9164], ["Si", 0.9498, 0.6725, 0.8951], ["O", 0.9941, 0.0531, 0.0418], ["Si", 0.5125, 0.9935, 0.0287], ["Si", 0.1007, 0.4112, 0.2255], ["Si", 0.2281, 0.2934, 0.5109], ["O", 0.3547, 0.5072, 0.1381], ["Si", 0.4646, 0.2716, 0.1388], ["O", 0.7279, 0.7998, 0.2229], ["O", 0.0803, 0.5371, 0.1837], ["O", 0.2546, 0.0295, 0.4559], ["Si", 0.7919, 0.6915, 0.2669], ["Si", 0.4869, 0.6038, 0.652], ["O", 0.7302, 0.3679, 0.2886], ["O", 0.8164, 0.9149, 0.0595], ["O", 0.9863, 0.3761, 0.727], ["Si", 0.4688, 0.6476, 0.8797], ["Si", 0.1129, 0.865, 0.8311], ["O", 0.4295, 0.9579, 0.9321], ["Si", 0.8866, 0.3428, 0.6472], ["O", 0.4609, 0.9251, 0.55], ["O", 0.1041, 0.3268, 0.1223], ["O", 0.3206, 0.8201, 0.3934], ["Si", 0.3075, 0.116, 0.3667], ["O", 0.4119, 0.5447, 0.5631], ["Ge", 0.3896, 0.2543, 0.6921], ["O", 0.8182, 0.7, 0.3945], ["O", 0.2156, 0.0382, 0.0472], ["Ge", 0.1568, 0.3281, 0.9885], ["Si", 0.7607, 0.4587, 0.197], ["Si", 0.5835, 0.3053, 0.5355], ["Si", 0.7456, 0.4044, 0.9553], ["Si", 0.7014, 0.501, 0.6125], ["Si", 0.9769, 0.4413, 0.8427], ["O", 0.6464, 0.217, 0.6115], ["O", 0.7071, 0.5245, 0.9122], ["Si", 0.1072, 0.071, 0.9745], ["Si", 0.8301, 0.952, 0.5348], ["Si", 0.7384, 0.1473, 0.6775], ["O", 0.1222, 0.8119, 0.4941], ["O", 0.9561, 0.9373, 0.5753], ["O", 0.7235, 0.1444, 0.3434], ["O", 0.7098, 0.7181, 0.0347], ["O", 0.287, 0.386, 0.9712], ["O", 0.7138, 0.4111, 0.0839], ["O", 0.518, 0.7253, 0.6076], ["O", 0.5756, 0.2138, 0.183], ["O", 0.4283, 0.2085, 0.8109], ["O", 0.8892, 0.4732, 0.1681], ["O", 0.2449, 0.4238, 0.5074], ["O", 0.8231, 0.704, 0.8631], ["O", 0.4238, 0.0085, 0.1287], ["Si", 0.8666, 0.0386, 0.0753], ["O", 0.3041, 0.2368, 0.4175], ["O", 0.9595, 0.6196, 0.0167], ["Si", 0.8222, 0.7164, 0.5246], ["O", 0.3833, 0.5151, 0.3581], ["O", 0.4153, 0.6188, 0.7619], ["O", 0.9458, 0.7233, 0.5758], ["O", 0.3073, 0.7813, 0.6012], ["O", 0.0864, 0.4222, 0.9113], ["O", 0.1292, 0.1974, 0.9367], ["O", 0.0928, 0.8406, 0.703], ["O", 0.3645, 0.1993, 0.0895], ["O", 0.79, 0.4294, 0.679], ["O", 0.6525, 0.4183, 0.5206], ["O", 0.9123, 0.6832, 0.21], ["O", 0.6863, 0.2914, 0.9165], ["O", 0.5942, 0.6887, 0.8601], ["O", 0.7929, 0.1221, 0.0019], ["Si", 0.372, 0.857, 0.8716], ["Si", 0.2431, 0.7603, 0.4863], ["O", 0.9773, 0.5715, 0.8136], ["O", 0.701, 0.1148, 0.8007], ["O", 0.2605, 0.2486, 0.6332], ["O", 0.5805, 0.1001, 0.9836], ["Si", 0.3914, 0.4495, 0.0228], ["O", 0.4292, 0.0537, 0.3602], ["Si", 0.0295, 0.8277, 0.588], ["Si", 0.8445, 0.0949, 0.3315], ["Si", 0.3127, 0.0825, 0.1262], ["Ge", 0.6449, 0.2528, 0.3022], ["O", 0.6007, 0.9026, 0.0697], ["O", 0.8409, 0.9865, 0.4071], ["O", 0.241, 0.8505, 0.8605], ["O", 0.9154, 0.35, 0.5172], ["Si", 0.4308, 0.8228, 0.6296], ["O", 0.8655, 0.0666, 0.2048], ["O", 0.4881, 0.3616, 0.046], ["Si", 0.9915, 0.2906, 0.4244], ["Si", 0.3184, 0.5278, 0.4731], ["O", 0.5949, 0.5347, 0.6834]]}, "structure_after_r2scan": {"lattice_angstrom": [[12.048, -0.733, 0.146], [-0.733, 11.891, 0.079], [0.146, 0.079, 12.47]], "sites_fractional": [["Si", 0.3574, 0.4781, 0.2624], ["O", 0.7419, 0.5941, 0.5397], ["Si", 0.97, 0.6051, 0.1465], ["O", 0.0213, 0.4009, 0.3272], ["O", 0.8886, 0.2122, 0.3625], ["O", 0.7611, 0.8272, 0.5451], ["O", 0.0465, 0.8041, 0.8989], ["Si", 0.7061, 0.1551, 0.9389], ["O", 0.425, 0.3685, 0.269], ["Ge", 0.4057, 0.9519, 0.4451], ["O", 0.6139, 0.1974, 0.4334], ["O", 0.2423, 0.0419, 0.265], ["O", 0.7753, 0.0286, 0.6224], ["O", 0.4459, 0.2251, 0.5636], ["Si", 0.6946, 0.8324, 0.0988], ["O", 0.1274, 0.0142, 0.8604], ["O", 0.8792, 0.4173, 0.9176], ["O", 0.4083, 0.7487, 0.9223], ["O", 0.4671, 0.8652, 0.75], ["O", 0.7215, 0.5763, 0.2421], ["O", 0.2261, 0.436, 0.2593], ["O", 0.2323, 0.63, 0.4906], ["O", 0.0716, 0.2456, 0.466], ["O", 0.4747, 0.5503, 0.9546], ["O", 0.8502, 0.2299, 0.6802], ["Si", 0.7123, 0.6611, 0.9177], ["Si", 0.9632, 0.6891, 0.9036], ["O", 0.9955, 0.0429, 0.022], ["Si", 0.5086, 0.9857, 0.0379], ["Si", 0.1002, 0.4426, 0.2239], ["Si", 0.2018, 0.2769, 0.4889], ["O", 0.3957, 0.5439, 0.1511], ["Si", 0.4502, 0.2883, 0.1693], ["O", 0.7184, 0.7974, 0.2226], ["O", 0.0889, 0.5746, 0.1902], ["O", 0.2903, 0.0337, 0.4907], ["Si", 0.7922, 0.7001, 0.2631], ["Si", 0.4838, 0.5954, 0.6533], ["O", 0.7279, 0.3616, 0.2912], ["O", 0.7975, 0.9241, 0.0577], ["O", 0.9843, 0.407, 0.721], ["Si", 0.4786, 0.655, 0.8734], ["Si", 0.1309, 0.8859, 0.8203], ["O", 0.4357, 0.9627, 0.932], ["Si", 0.8838, 0.3601, 0.645], ["O", 0.5005, 0.9307, 0.5417], ["O", 0.078, 0.3589, 0.1214], ["O", 0.3286, 0.8273, 0.403], ["Si", 0.3033, 0.0997, 0.3683], ["O", 0.3993, 0.525, 0.5748], ["Ge", 0.3324, 0.1348, 0.6215], ["O", 0.8277, 0.7177, 0.385], ["O", 0.2098, 0.0332, 0.056], ["Ge", 0.1496, 0.351, 0.9986], ["Si", 0.7615, 0.4582, 0.2002], ["Si", 0.5797, 0.2479, 0.547], ["Si", 0.7494, 0.4106, 0.9582], ["Si", 0.6855, 0.4844, 0.6065], ["Si", 0.9871, 0.4602, 0.8401], ["O", 0.6372, 0.1849, 0.643], ["O", 0.704, 0.5243, 0.9132], ["Si", 0.1199, 0.077, 0.9742], ["Si", 0.8297, 0.9536, 0.533], ["Si", 0.7439, 0.1341, 0.6928], ["O", 0.1299, 0.8146, 0.5052], ["O", 0.9616, 0.9421, 0.5534], ["O", 0.7144, 0.112, 0.2675], ["O", 0.6949, 0.7138, 0.0358], ["O", 0.2836, 0.4205, 0.0034], ["O", 0.7197, 0.4116, 0.0857], ["O", 0.5188, 0.7213, 0.6013], ["O", 0.5503, 0.2205, 0.2025], ["O", 0.3411, 0.0446, 0.7196], ["O", 0.8942, 0.4871, 0.1785], ["O", 0.2318, 0.4116, 0.4867], ["O", 0.8367, 0.7134, 0.8769], ["O", 0.4138, 0.0057, 0.1288], ["Si", 0.8741, 0.0436, 0.0764], ["O", 0.2718, 0.2231, 0.3914], ["O", 0.9726, 0.6307, 0.0202], ["Si", 0.8155, 0.7132, 0.5137], ["O", 0.3813, 0.5506, 0.3687], ["O", 0.4184, 0.6107, 0.7648], ["O", 0.9347, 0.7236, 0.5753], ["O", 0.32, 0.798, 0.6072], ["O", 0.0957, 0.4259, 0.8977], ["O", 0.1477, 0.2125, 0.9584], ["O", 0.0823, 0.862, 0.7015], ["O", 0.3401, 0.2018, 0.1442], ["O", 0.7816, 0.4334, 0.6728], ["O", 0.6235, 0.3823, 0.5376], ["O", 0.913, 0.7075, 0.1999], ["O", 0.6925, 0.2881, 0.9193], ["O", 0.6105, 0.6989, 0.8482], ["O", 0.8127, 0.1406, 0.015], ["Si", 0.3857, 0.8629, 0.8563], ["Si", 0.2478, 0.7652, 0.5012], ["O", 0.9982, 0.596, 0.8201], ["O", 0.7209, 0.1017, 0.8194], ["O", 0.2258, 0.2193, 0.6021], ["O", 0.5971, 0.0942, 0.004], ["Si", 0.4051, 0.4716, 0.0414], ["O", 0.4328, 0.0638, 0.3519], ["Si", 0.0272, 0.8357, 0.5865], ["Si", 0.8351, 0.0931, 0.3134], ["Si", 0.3016, 0.0663, 0.1447], ["Ge", 0.6492, 0.2285, 0.3006], ["O", 0.5781, 0.8856, 0.0821], ["O", 0.8244, 0.0011, 0.4107], ["O", 0.2547, 0.8513, 0.8337], ["O", 0.9139, 0.369, 0.5168], ["Si", 0.453, 0.8287, 0.6285], ["O", 0.8985, 0.0595, 0.2045], ["O", 0.4773, 0.368, 0.0645], ["Si", 0.9726, 0.3088, 0.4174], ["Si", 0.3112, 0.5297, 0.4813], ["O", 0.5889, 0.5295, 0.6798]]}, "run_times": ["r²SCAN and HSE06 on the channel's crystal in our DFT code (8 atoms): 26 s on 16 vCPUs (Intel Xeon).", "melt, quench and vibrations of the glass with PET-MAD, 6 runs (117 atoms): 914 to 1,904 s each on 4 vCPUs (AMD EPYC, Intel Xeon).", "r²SCAN relaxation of the glass in our DFT code, 6 runs (117 atoms): 102 to 720 s each on 16 vCPUs (AMD EPYC, Intel Xeon).", "levels of the glass in our DFT code, once with HSE06 and twice with dielectric-dependent PBE0, 6 runs (117 atoms): 226 to 558 s each on 16 vCPUs (AMD EPYC, Intel Xeon).", "melt and quench of the insulator on the channel with PET-MAD, 10 runs (230 atoms): 551 to 1,317 s each on 16 vCPUs (AMD EPYC, Intel Xeon).", "r²SCAN relaxation of the stack in our DFT code, 10 runs (230 atoms): 90 to 195 s each on 16 vCPUs (AMD EPYC, Intel Xeon)."]}